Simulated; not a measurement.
{"formula": "Sc5In6", "space_group": "Immm", "property": "Bader charges", "method": {"name": "r²SCAN, with Bader's analysis of the density", "program": "our DFT code", "known_error": "In our tests on over 100 crystals, our DFT code's and VASP's mean charges of an element differed by 0.01 e in the median, and by about 0.3 e at most, in perchlorates, where our DFT code's match a calculation with all the electrons."}, "notes": ["Sites are numbered by element in the order of the structure's list, and are given only where an element's atoms differ by 0.05 e or more.", "A Bader charge is not an oxidation state: in a salt it's usually smaller, and in an alloy it also counts how the atoms share the space.", "Our own script averages the atoms' charges, and gives any maximum of the density on a bond between two like atoms of a non-metal or metalloid to those atoms.", "Electrons between the atoms, as in an electride, count as an atom's unless the density has a maximum there."], "caution": "The crystal's structure or ground state is in some doubt; see the notes after the results.", "structure": {"cell": {"a": 4.958, "b": 7.019, "c": 14.78}, "sites": [["Sc", "2a", 0, 0, 0], ["Sc", "4i", 0, 0, 0.3201], ["Sc", "4j", 0.5, 0, 0.158], ["In", "4h", 0, 0.214, 0.5], ["In", "8l", 0, 0.27, 0.1565]], "relaxed_in": "r²SCAN", "starting_structure": "a calculated one from the Alexandria database"}, "values": {"mean_charges_e": {"Sc": 1.34, "In": -1.11}, "charges_of_unlike_sites_e": {"In1": -0.88, "In2": -1.23}, "mean_basin_volumes_Å3": {"Sc": 13.4, "In": 31.7}}, "ground_state": {"method": "r²SCAN", "program": "our DFT code", "energy_above_hull_meV_per_atom": 67, "magnetic_order": "ferromagnetic", "kind_of_order_is_decided_in_this_method": false}, "notes_on_the_results": {"notes": ["The remaining notes are on the crystal's structure and ground state.", "The magnetic order is undecided, since the lowest states are too close to rank with confidence. DFT often gives a metal weak moments that the real one lacks, so this one's may not be real."]}, "run_times": {"this_property": ["Our DFT code, r²SCAN single point with Bader charges (11 atoms, 480 k-points, spin-polarised): 55 s on 16 vCPUs (AMD EPYC)."]}}